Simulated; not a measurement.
{"material": "amorphous Al oxynitride with 47% N", "nominal_atomic_percent": {"Al": 45.16, "N": 25.78, "O": 29.07}, "how_its_cells_were_made": "The learned potential PET-MAD-S 1.6 cooled 6 melts of about 103 atoms (starting temperature 3400 to 4100 K) at 76 to 90 K/ps, with its pressure corrected to DFT's, to 45% of their starting temperature, and then to 300 K in a few ps. VASP, in r²SCAN+rVV10 without spin, then relaxed each glass's atoms and volume at 0 K. Springs kept the hot anions from pairing. So fast a quench leaves more disorder than a real glass has, and the composition may really crystallise or unmix.", "cell": "Number 1 of 6. One cell's values scatter about the glass's.", "atoms_in_the_cell": {"Al": 46, "N": 26, "O": 30}, "structure": {"method": "A learned potential's quench, last relaxed in r²SCAN+rVV10 by our DFT code.", "cubic_cell_side_angstrom": 10.474, "positions_angstrom": {"Al": [[10.07, 4.4, 0.59], [7.87, 1.52, 0.28], [2.99, 6.76, 3.73], [4.06, 2.62, 7.55], [7.46, 1.58, 3.42], [6.37, 9.08, 9.57], [8.86, 7.7, 4.51], [1.69, 10.45, 7.43], [4.69, 5.28, 9.31], [5.91, 1.26, 5.42], [6.01, 7.19, 3.77], [4.73, 4.95, 2.08], [9.73, 10.33, 2.31], [4.27, 0.02, 0.84], [10.25, 7.56, 2.47], [5.04, 3.05, 0.09], [1.36, 4.07, 6.89], [9.56, 2.48, 2.22], [6.91, 0.81, 8.16], [6.83, 3.98, 4.17], [9.24, 7.95, 7.31], [3.9, 9.6, 3.99], [0.55, 9.18, 4.95], [9.53, 2.75, 8.77], [6.6, 5.84, 6.8], [1.43, 1.01, 4.32], [1.07, 6.39, 5.92], [8.71, 7.07, 10.15], [0.14, 5.18, 3.51], [3.71, 7.37, 6.98], [1.95, 3.02, 2.1], [2.71, 3.9, 4.68], [0.26, 8.83, 10.12], [4.34, 1.94, 2.79], [3.27, 8.67, 9.5], [7.65, 5.96, 2.11], [2.05, 6.46, 1.02], [4.98, 7.72, 1.51], [2.02, 3.58, 9.67], [6.69, 8.58, 6.46], [4.33, 10.18, 7.08], [1.35, 0.7, 10.37], [1.06, 6.53, 9.09], [7.24, 4.53, 9.83], [7.37, 3.27, 7.23], [9.07, 0.59, 6.28]], "N": [[0.33, 3.89, 2.24], [10.3, 7.68, 5.8], [0.97, 4.68, 5.14], [2.61, 2.32, 3.73], [9.11, 6.3, 3.3], [4.36, 7.93, 3.33], [1.36, 6.65, 2.76], [0.48, 0.37, 5.92], [6.2, 5.37, 3.19], [8.27, 0.91, 1.97], [8.51, 1.72, 7.61], [5.63, 4.79, 0.39], [2.97, 8.98, 7.6], [9.48, 2.59, 0.16], [4.9, 10.22, 5.35], [9.84, 9.01, 3.54], [1.83, 7.81, 10.25], [3.79, 3.54, 9.16], [4.84, 8.9, 0.14], [7.14, 4.41, 5.86], [5.93, 9.66, 7.85], [5.81, 2.05, 7.16], [5.8, 2.31, 3.86], [10.0, 7.56, 8.89], [1.21, 5.12, 10.34], [8.5, 5.41, 0.51]], "O": [[6.77, 2.69, 9.9], [9.63, 8.0, 0.9], [0.16, 1.25, 3.08], [1.34, 5.73, 7.54], [3.04, 3.61, 6.41], [6.15, 5.06, 8.33], [8.48, 4.16, 8.47], [3.83, 6.67, 8.64], [7.2, 7.61, 9.66], [0.68, 10.38, 8.9], [0.83, 3.1, 8.29], [3.56, 5.07, 3.7], [8.27, 3.2, 3.3], [0.35, 10.18, 0.9], [1.79, 2.3, 0.44], [3.13, 1.08, 7.43], [3.79, 6.34, 1.32], [6.67, 7.52, 2.03], [3.94, 0.17, 2.56], [2.11, 9.76, 4.27], [7.75, 7.12, 7.0], [2.68, 7.0, 5.52], [5.35, 7.12, 6.31], [8.46, 9.47, 6.77], [7.75, 0.94, 5.05], [7.16, 8.13, 4.72], [5.12, 1.54, 0.99], [7.35, 0.13, 9.79], [3.74, 3.44, 1.72], [2.94, 10.46, 10.19]]}}, "density": {"method": "The volume that VASP's r²SCAN+rVV10 gave after the learned potential's quench.", "known_error": "It was 4% from the measured density (root mean square) in 45 oxide glasses and dense films.", "g_per_cm3": 3.01}, "thermal_conductivity": {"method": "Calculated by the harmonic theory of Allen and Feldman, in r²SCAN+rVV10 without spin, by our plane-wave PAW DFT code. That relaxed the cell's atoms again at its volume, to 0.003 eV/Å, and found its force constants by perturbation theory, at 500 eV and Γ. They were interpolated to 4×4×4 wavevectors, with the long-ranged forces of the Born charges. A mode's diffusivity sums its couplings to the others by the heat flux, and we gave that sum's delta function a Gaussian's standard deviation of 1.6 meV, which is four spacings of the lower half of the modes. The modes have Bose–Einstein statistics, and the structure is frozen at every temperature. Anharmonicity, the long free paths of sound waves, any electrons' heat and a film's interfaces are left out.", "known_error": "It usually reads low, and it failed its check on films. For about 55 bulk oxide glasses at room temperature, it gave a median 0.8 of the measured value, and 0.65 to 1.1 for eight in ten. About a quarter of those were measured as diffusivities, which we multiplied by our own heat capacities. For 19 oxide and nitride films the median was 0.8 too, but that range was 0.5 to 1.6, and it predicted the changes between one laboratory's films no better than assuming none. In–Zn and In–Ga–Zn oxides read 0.45 to 0.75, and no oxide of Hf or Zr could be checked. Other temperatures are nearly unchecked, and the cold values can be much lower still, as Si₃N₄'s was at 100 K.", "cautions": ["Some of these results are doubtful; see the notes after them."], "at_300_k_w_per_m_k": 1.51, "along_x_y_and_z_at_300_k_w_per_m_k": [1.44, 1.44, 1.64], "by_temperature_w_per_m_k": {"100 K": 0.565, "150 K": 0.905, "200 K": 1.17, "250 K": 1.36, "300 K": 1.51, "400 K": 1.69, "500 K": 1.8, "600 K": 1.87}, "notes_on_the_results": {"cautions": ["In this cell, halving or doubling the Gaussian changes the value at 100 K by 12%."]}}, "dielectric_response": {"method": "Perturbation theory in r²SCAN+rVV10 by our DFT code, on a shifted 2×2×2 mesh, with the ions' part from the harmonic modes at Γ. One soft mode can dominate that part in a cell.", "known_error": "These weren't themselves checked against measurements. In 356 oxide cells both constants were a median 2% above those of a method in VASP, whose static constant erred by about 25% against measured oxides. That one was 1.6 to 1.8 times too high for five of nine films with much La or Zr, and only 0.4 to 0.6 of the four highest measured constants, those of Nb₂O₅, SrTa₂O₆, LaLuO₃ and a bismuth borate.", "electronic_dielectric_constant": 3.42, "static_dielectric_constant": 8.99, "mean_born_charges_e": {"Al": 2.62, "N": -2.3, "O": -2.02}}, "run_times": ["r²SCAN+rVV10 relaxation, perturbation theory with a field and Allen–Feldman sums in our DFT code (102 atoms): 384 s on 16 vCPUs (AMD EPYC)."]}